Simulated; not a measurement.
{"material": "amorphous Ta₇₈Ti₁₇Si₅ oxide", "nominal_atomic_percent": {"O": 70.5, "Si": 1.47, "Ta": 23.01, "Ti": 5.01}, "how_its_cells_were_made": "The learned potential PET-MAD-S 1.6 cooled 6 melts of about 100 atoms (starting temperature 4000 to 4400 K) at 89 to 97 K/ps, with its pressure corrected to DFT's, to 45% of their starting temperature, and then to 300 K in a few ps. VASP, in r²SCAN+rVV10 without spin, then relaxed each glass's atoms and volume at 0 K. Springs kept the hot anions from pairing. So fast a quench leaves more disorder than a real glass has, and the composition may really crystallise or unmix.", "cell": "Number 6 of 6. One cell's values scatter about the glass's.", "atoms_in_the_cell": {"O": 69, "Si": 2, "Ta": 22, "Ti": 5}, "structure": {"method": "A learned potential's quench, last relaxed in r²SCAN+rVV10 by our DFT code.", "cubic_cell_side_angstrom": 11.078, "positions_angstrom": {"O": [[1.6, 9.97, 4.0], [8.12, 4.2, 2.74], [4.21, 0.59, 5.07], [2.02, 5.82, 1.93], [10.34, 5.82, 8.05], [9.01, 10.48, 8.19], [9.66, 1.21, 6.37], [7.71, 2.17, 8.63], [8.61, 6.26, 1.65], [6.12, 5.23, 1.17], [3.34, 8.94, 2.27], [6.82, 10.92, 9.89], [1.49, 9.1, 0.13], [6.42, 4.78, 4.33], [1.62, 3.24, 9.97], [3.18, 1.05, 9.49], [8.42, 5.16, 10.38], [7.68, 9.88, 3.99], [5.58, 1.83, 10.73], [5.2, 11.04, 2.86], [2.76, 0.96, 2.88], [3.84, 3.2, 4.62], [10.84, 2.35, 8.43], [10.81, 4.71, 0.55], [1.87, 5.07, 7.39], [0.33, 9.94, 6.36], [9.73, 9.29, 10.42], [9.39, 1.05, 10.27], [7.19, 4.98, 7.57], [1.74, 4.62, 4.54], [1.38, 6.04, 10.08], [0.87, 0.05, 8.85], [4.46, 9.88, 10.87], [8.7, 8.38, 6.69], [3.64, 4.5, 11.07], [4.63, 2.97, 1.83], [7.91, 7.23, 3.84], [4.49, 3.78, 7.22], [9.36, 9.09, 2.02], [5.96, 7.47, 5.68], [5.97, 4.2, 9.58], [6.32, 2.01, 3.65], [3.54, 7.32, 0.13], [2.89, 10.41, 7.05], [5.28, 1.18, 7.82], [10.23, 8.24, 4.49], [6.88, 2.77, 6.09], [6.38, 10.02, 6.18], [0.15, 1.74, 4.18], [10.03, 2.66, 1.76], [4.87, 9.74, 8.43], [5.16, 6.81, 3.14], [2.66, 8.26, 8.77], [7.69, 3.04, 0.43], [9.31, 3.46, 5.06], [5.5, 6.95, 9.38], [3.83, 5.8, 5.75], [1.62, 3.13, 1.62], [0.23, 0.21, 1.36], [2.1, 7.2, 4.07], [8.58, 1.38, 3.98], [7.71, 0.34, 1.48], [1.48, 7.69, 6.62], [0.02, 8.32, 8.57], [0.3, 7.87, 1.79], [3.97, 9.11, 5.01], [2.21, 2.44, 6.99], [10.87, 5.92, 3.35], [8.0, 7.55, 9.1]], "Si": [[9.8, 1.92, 4.94], [1.41, 5.78, 3.48]], "Ta": [[6.2, 3.27, 7.73], [7.65, 1.22, 10.9], [4.4, 2.01, 3.36], [0.48, 1.84, 2.3], [7.47, 8.61, 5.4], [4.33, 7.22, 4.74], [4.75, 10.82, 6.68], [4.92, 0.28, 9.76], [2.89, 4.11, 6.11], [9.7, 7.39, 2.8], [9.03, 4.34, 0.97], [10.79, 9.54, 0.78], [0.85, 8.63, 5.08], [0.86, 6.44, 8.25], [7.14, 5.86, 9.21], [6.86, 5.79, 2.84], [1.62, 1.91, 8.67], [9.33, 1.25, 8.27], [3.46, 10.32, 3.51], [1.42, 9.62, 7.9], [1.71, 4.6, 0.23], [4.26, 8.31, 9.74]], "Ti": [[5.26, 3.84, 0.27], [9.26, 8.74, 8.6], [7.59, 3.28, 4.43], [7.16, 0.33, 3.18], [2.26, 7.85, 1.25]]}}, "density": {"method": "The volume that VASP's r²SCAN+rVV10 gave after the learned potential's quench.", "known_error": "It was 4% from the measured density (root mean square) in 45 oxide glasses and dense films.", "g_per_cm3": 6.57}, "thermal_conductivity": {"method": "Calculated by the harmonic theory of Allen and Feldman, in r²SCAN+rVV10 without spin, by our plane-wave PAW DFT code. That relaxed the cell's atoms again at its volume, to 0.003 eV/Å, and found its force constants by perturbation theory, at 500 eV and Γ. They were interpolated to 4×4×4 wavevectors, with the long-ranged forces of the Born charges. A mode's diffusivity sums its couplings to the others by the heat flux, and we gave that sum's delta function a Gaussian's standard deviation of 1.1 meV, which is four spacings of the lower half of the modes. The modes have Bose–Einstein statistics, and the structure is frozen at every temperature. Anharmonicity, the long free paths of sound waves, any electrons' heat and a film's interfaces are left out.", "known_error": "It usually reads low, and it failed its check on films. For about 55 bulk oxide glasses at room temperature, it gave a median 0.8 of the measured value, and 0.65 to 1.1 for eight in ten. About a quarter of those were measured as diffusivities, which we multiplied by our own heat capacities. For 19 oxide and nitride films the median was 0.8 too, but that range was 0.5 to 1.6, and it predicted the changes between one laboratory's films no better than assuming none. In–Zn and In–Ga–Zn oxides read 0.45 to 0.75, and no oxide of Hf or Zr could be checked. Other temperatures are nearly unchecked, and the cold values can be much lower still, as Si₃N₄'s was at 100 K.", "at_300_k_w_per_m_k": 0.686, "along_x_y_and_z_at_300_k_w_per_m_k": [0.653, 0.69, 0.715], "by_temperature_w_per_m_k": {"100 K": 0.364, "150 K": 0.489, "200 K": 0.576, "250 K": 0.639, "300 K": 0.686, "400 K": 0.749, "500 K": 0.787, "600 K": 0.812}}, "dielectric_response": {"method": "Perturbation theory in r²SCAN+rVV10 by our DFT code, on a shifted 2×2×2 mesh, with the ions' part from the harmonic modes at Γ. One soft mode can dominate that part in a cell.", "known_error": "These weren't themselves checked against measurements. In 356 oxide cells both constants were a median 2% above those of a method in VASP, whose static constant erred by about 25% against measured oxides. That one was 1.6 to 1.8 times too high for five of nine films with much La or Zr, and only 0.4 to 0.6 of the four highest measured constants, those of Nb₂O₅, SrTa₂O₆, LaLuO₃ and a bismuth borate.", "electronic_dielectric_constant": 4.23, "static_dielectric_constant": 17.5, "mean_born_charges_e": {"O": -2.47, "Si": 3.81, "Ta": 6.16, "Ti": 5.39}}, "run_times": ["r²SCAN+rVV10 relaxation, perturbation theory with a field and Allen–Feldman sums in our DFT code (98 atoms): 605 s on 16 vCPUs (AMD EPYC)."]}